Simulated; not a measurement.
{"formula": "C4H6CdO2S4", "space_group": "C2/c", "property": "Bader charges", "method": {"name": "r²SCAN+rVV10, with Bader's analysis of the density", "program": "our DFT code", "known_error": "In our tests on over 100 crystals, our DFT code's and VASP's mean charges of an element differed by 0.01 e in the median, and by about 0.3 e at most, in perchlorates, where our DFT code's match a calculation with all the electrons."}, "notes": ["Sites are numbered by element in the order of the structure's list, and are given only where an element's atoms differ by 0.05 e or more.", "A Bader charge is not an oxidation state: in a salt it's usually smaller, and in an alloy it also counts how the atoms share the space.", "Our own script averages the atoms' charges, and gives any maximum of the density on a bond between two like atoms of a non-metal or metalloid to those atoms.", "The remaining notes are on the crystal's structure and ground state.", "The gap in r²SCAN+rVV10 is typically 20 to 30% too narrow, by our tests."], "structure": {"cell": {"a": 18.886, "b": 3.946, "c": 12.402, "beta": 108}, "sites": [["Cd", "4c", 0.25, 0.25, 0], ["H", "8f", 0.0115, 0.1466, 0.8697], ["H", "8f", 0.0376, 0.4587, 0.1651], ["H", "8f", 0.0839, 0.1542, 0.72], ["C", "8f", 0.0422, 0.2722, 0.6486], ["C", "8f", 0.1263, 0.3636, 0.543], ["O", "8f", 0.0632, 0.23, 0.5471], ["S", "8f", 0.145, 0.288, 0.4173], ["S", "8f", 0.183, 0.4101, 0.1509]], "relaxed_in": "r²SCAN+rVV10", "starting_structure": "a measured one from the Crystallography Open Database"}, "values": {"mean_charges_e": {"Cd": 1.02, "H": 0.08, "C": 0.29, "O": -1.13, "S": -0.09}, "charges_of_unlike_sites_e": {"C1": 0.38, "C2": 0.19, "S1": -0.19, "S2": 0.02}, "mean_basin_volumes_Å3": {"Cd": 17.6, "H": 6.0, "C": 8.6, "O": 12.7, "S": 26.6}}, "ground_state": {"method": "r²SCAN+rVV10", "program": "our DFT code", "energy_above_hull_meV_per_atom": 229, "magnetic_order": "none"}, "run_times": {"this_property": ["Our DFT code, r²SCAN+rVV10 single point with Bader charges (34 atoms, 120 k-points): 25 s on 16 vCPUs (AMD EPYC)."]}}